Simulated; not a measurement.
{"formula": "TlCuFeSe2", "space_group": "I-4m2", "property": "band gap", "method": {"name": "HSE06, without phonons or spin–orbit coupling", "program": "dft", "known_error": "In our tests on 44 magnetic insulators of 3d metals, HSE06 missed the measured gap, mostly an edge of absorption, by 0.7 eV on average, and was usually too wide."}, "notes": ["Whether the gap is direct is judged in the zone of the magnetic cell, which is twice as large as the crystal's primitive cell and folds its bands.", "Spin–orbit coupling, which is left out, may narrow this gap.", "In our tests on 202 insulators with thallium, it took 0.15 eV off the gap in the median, and up to 1.0.", "HSE06 can open a false gap in a magnetic chalcogenide, pnictide or intermetallic compound of V, Cr, Fe, Co or Ni that is really a metal, or make a real gap far too wide: in one of our tests three times the measured one.", "HSE06 with spin–orbit coupling isn't set up here for magnets.", "The remaining notes are on the crystal's structure and ground state.", "The ground state's two gaps alone don't show whether spin–orbit coupling has inverted the bands.", "r²SCAN's large moments can open a gap in a chalcogenide or pnictide of Fe, Co or Ni that is really a metal, as FeSe is, though a real gap may also be over twice as wide.", "r²SCAN can choose the wrong magnetic order, or give one to a crystal that really has none."], "caution": "The crystal's structure or ground state is in some doubt; see the notes after the results.", "values": {"band_gap_eV": 1.33, "gap_type": "indirect", "least_direct_gap_eV": 1.83, "band_gap_with_spin_orbit_eV": null}, "structure": {"cell": {"a": 3.969, "c": 14.096}, "sites": [["Tl", "2a", 0, 0, 0], ["Cu", "2c", 0, 0.5, 0.25], ["Fe", "2d", 0, 0.5, 0.75], ["Se", "4e", 0, 0, 0.3552]], "relaxed_in": "r²SCAN", "starting_structure": "a calculated one from the Materials Project"}, "ground_state": {"method": "r²SCAN", "program": "dft", "energy_above_hull_meV_per_atom": 45, "band_gap_eV": 0.22, "band_gap_with_spin_orbit_eV": 0.06, "magnetic_order": "antiferromagnetic", "kind_of_order_is_decided_in_this_method": false}, "notes_on_the_results": {"notes": ["The remaining notes are on the crystal's structure and ground state.", "The magnetic order is undecided, since the states that were compared may fill their orbitals differently.", "In its magnetic order, a distortion strains the crystal by up to 1.6%, which is averaged out in the structure that is given."]}, "run_times": {"this_property": ["HSE06 single point with band energies (10 atoms, 36 k-points, bands at 8 k-points, spin-polarised): 73 s on 16 vCPUs (Intel Xeon)."]}}